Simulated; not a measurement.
{"formula": "Li2Sc2HfS6", "space_group": "C2/m", "property": "spin–orbit splittings at the band edges", "method": {"name": "r²SCAN with spin–orbit coupling", "program": "dft", "known_error": "In our tests on 11 semiconductors with no atom heavier than tellurium, r²SCAN's split-off energies were typically 5% under the measured ones (in Carrier and Wei, arXiv:cond-mat/0403409), while its gaps are usually too narrow, and its spin splittings have had only one test against measurement (Sakano et al., arXiv:1205.3005)."}, "notes": ["The bands, and so the gap, were made self-consistent with spin–orbit coupling, with no atom moved.", "The crystal has an inversion, which with time reversal keeps every level twofold, so no band's spins are split.", "Coordinates of k are in the reciprocal axes of the conventional cell.", "The remaining notes are on the crystal's structure and ground state.", "The gap in r²SCAN is typically 20 to 30% too narrow, by our tests."], "structure": {"cell": {"a": 6.391, "b": 11.019, "c": 6.48, "beta": 109.06}, "sites": [["Li", "4g", 0, 0.167, 0], ["Sc", "4h", 0, 0.3339, 0.5], ["Hf", "2c", 0, 0, 0.5], ["S", "4i", 0.248, 0, 0.2642], ["S", "8j", 0.2407, 0.166, 0.7356]], "relaxed_in": "r²SCAN", "starting_structure": "a calculated one from the Alexandria database"}, "values": {"r²SCAN_gap_without_the_coupling_eV": 1.76, "r²SCAN_gap_with_the_coupling_eV": 1.72, "valence_top_at": "Γ", "conduction_bottom_at": "zone-boundary point k = (0.5, 0.5, −0.5)", "valence_split_off_energy_eV": 0.12, "valence_spin_splitting_meV": 0, "valence_spin_splitting_coefficient_α_eV_Å": 0, "conduction_spin_splitting_meV": 0, "conduction_spin_splitting_coefficient_α_eV_Å": 0}, "ground_state": {"method": "r²SCAN", "program": "dft", "energy_above_hull_meV_per_atom": 8, "magnetic_order": "none"}, "notes_on_the_results": {"notes": ["Without the coupling, the valence edge at Γ has three levels within 135 meV. With it, the second pair of levels there lies 62 meV lower than the first, and the third 203 meV lower. That fits one threefold level which the crystal field has split, with a split-off energy of 124 meV, though the levels' orbitals weren't examined.", "Without the coupling, the conduction edge isn't a threefold level that lies clear of the other bands, so it gets no split-off energy."]}, "run_times": {"this_property": ["r²SCAN+SOC single point with band energies (11 atoms, 36 k-points, with a search for the band edges over many further k-points): 14 s on 16 vCPUs (Intel Xeon)."]}}